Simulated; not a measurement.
{"formula": "Cu2CdGeS4", "space_group": "Pmn2_1", "property": "the gap in a hybrid whose exact exchange follows the crystal's screening at every distance", "method": {"name": "a range-separated dielectric-dependent hybrid, starting from the crystal as relaxed in r²SCAN", "program": "dft", "run_in": "DD-RSH-CAM with spin–orbit coupling", "in_general": "DD-RSH-CAM (Chen et al., 2018, Phys. Rev. Materials 2, 073803) has full exact exchange at short range, and at long range a share 1/ε∞, by r²SCAN. Elements beyond Ni bring spin–orbit coupling, except beside some lanthanides. Zero-point motion is omitted. On 37 semiconductors without O or Cu, at measured cells, its mean error was 0.16 eV, and plain HSE06's 0.22. Many oxides' gaps are 0.5 to 1 eV too wide. The DFT code gives the permittivity, the screening and the levels. Our own scripts fit the range, and find the band edges, taking levels between the k-mesh's points from a like hybrid of shorter range.", "caveats": ["In our tests DD-RSH-CAM gives Cu₂O its measured gap, but makes those of CuCl, CuBr and CuI 0.5 to 0.8 eV too wide."]}, "notes": ["The DFT code calculated the crystal as relaxed in r²SCAN, with no atom moved, and made its orbitals self-consistent in the dielectric-dependent hybrid DD-RSH-CAM. Here its share of exact exchange falls from 100% at short range to 12.8% at long range, and the rest is PBE's. The share is half way down when two electrons are 0.38 Å apart.", "In our tests DD-RSH-CAM gives Cu₂O its measured gap, but makes those of CuCl, CuBr and CuI 0.5 to 0.8 eV too wide."], "structure": {"cell": {"a": 7.698, "b": 6.536, "c": 6.293}, "sites": [["Cu", "4b", 0.2494, 0.172, 0], ["Cd", "2a", 0, 0.3423, 0.498], ["Ge", "2a", 0, 0.6776, 0.9958], ["S", "2a", 0, 0.3451, 0.9027], ["S", "2a", 0, 0.7047, 0.3523], ["S", "4b", 0.2304, 0.8449, 0.863]], "relaxed_in": "r²SCAN", "starting_structure": "a measured one from the Crystallography Open Database"}, "values": {"band_gap_by_DD-RSH-CAM_in_eV": 2.23, "excess_of_the_least_direct_gap_over_the_band_gap_by_DD-RSH-CAM_in_eV": 0, "electronic_permittivity_by_r²SCAN": 7.82, "inverse_range_of_the_screening_in_Å⁻¹": 1.27}, "notes_on_the_results": {"notes": ["The share at long range is the inverse of the electronic permittivity, which by perturbation theory in r²SCAN is 7.82, the mean of the principal values 7.40, 7.97 and 8.11.", "The inverse range, μ = 1.27 Å⁻¹, is fitted to the screening, as calculated at 1302 wavevectors in the random-phase approximation on r²SCAN's bands.", "Band gap in DD-RSH-CAM, with spin–orbit coupling: 2.23 eV, direct, at Γ. Without the coupling the band gap is the same. The change that the coupling makes was found on a coarser k-mesh."]}, "run_times": {"this_calculation": ["r²SCAN DFPT permittivity and Born charges with their ground state (16 atoms, 72 k-points, 504-point k-mesh for the density and further k-points of its own for the field's response): 3.6 min on 16 vCPUs (AMD EPYC).", "RPA@r²SCAN dielectric matrix at one q-point with its ground state (16 atoms, 2 k-points, 1,321 empty bands, 150 eV screening cutoff): 35 s on 16 vCPUs (AMD EPYC).", "DD-RSH-CAM single point, 2 runs (16 atoms): 44 s (3×3×3 k-mesh) and 3.0 min (54 k-points) on 16 vCPUs (AMD EPYC).", "DD-RSH-CAM's screened stand-in single point with band energies, 2 runs (16 atoms, bands at 3 k-points): 67 s (3×3×3 k-mesh) and 2.3 min (54 k-points) on 16 vCPUs (AMD EPYC).", "r²SCAN+SOC single point with band energies (16 atoms, 36 k-points, with a search for the band edges over many further k-points): 45 s on 16 vCPUs (Intel Xeon).", "DD-RSH-CAM+SOC single point (16 atoms, 3×3×3 k-mesh): 7.0 min on 16 vCPUs (AMD EPYC).", "Together these used 5.1 vCPU-hours."]}}